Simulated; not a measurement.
{"formula": "Cs2CuNbS4", "space_group": "Fddd", "property": "band gap", "method": {"name": "HSE06, without phonons or spin–orbit coupling, but for the values that name the coupling", "program": "dft", "known_error": "In our tests on nine compounds of Cu with an early transition metal, HSE06 was usually too wide, by 0.3 eV on average, and in two such oxides of Ag it was within 0.25."}, "notes": ["HSE06's band edges were sought on its k-mesh, at points where the ground state's bands lie at or near their edges, and where its own levels pointed to a narrower gap. So a place that symmetry doesn't fix is usually taken from those bands, and is only rough.", "Coordinates of k are in the reciprocal axes of the conventional cell."], "values": {"band_gap_eV": 2.97, "gap_type": "indirect", "valence_top_at": "near k = (0.56, 0, 0.11)", "conduction_bottom_at": "Γ", "least_direct_gap_eV": 3.37, "least_direct_gap_at": "near k = (0.56, 0, 0.11)", "band_gap_with_spin_orbit_eV": 2.96}, "structure": {"origin_choice": 2, "cell": {"a": 5.589, "b": 13.998, "c": 24.602}, "sites": [["Cs", "16g", 0.125, 0.125, 0.4475], ["Cu", "8a", 0.125, 0.125, 0.125], ["Nb", "8b", 0.125, 0.125, 0.625], ["S", "32h", 0.1205, 0.2819, 0.9274]], "relaxed_in": "r²SCAN+rVV10", "starting_structure": "a calculated one, made by putting other elements into a structure from the Materials Project or the Crystallography Open Database and relaxing it with the learned potential PET-OMat"}, "ground_state": {"method": "r²SCAN+rVV10", "program": "dft", "energy_above_hull_meV_per_atom": 0, "band_gap_eV": 2.17, "magnetic_order": "none"}, "notes_on_the_results": {"notes": ["The gap with spin–orbit coupling is HSE06's, less the 0.01 eV that the coupling takes from the gap in r²SCAN on this structure."]}, "run_times": {"this_property": ["HSE06 single point with band energies (16 atoms, 30 k-points, bands at 5 k-points): 47 s on 32 vCPUs (Intel Xeon).", "r²SCAN single point, 2 runs (16 atoms): 11 s (20 k-points) and 24 s (80 k-points) on 4 vCPUs (AMD EPYC).", "r²SCAN single point with band energies (16 atoms, 20 k-points, bands at 64 k-points): 13 s on 16 vCPUs (AMD EPYC).", "r²SCAN single point with band energies (16 atoms, 20 k-points, bands at 19 k-points): 17 s on 4 vCPUs (AMD EPYC).", "r²SCAN+SOC single point with band energies (16 atoms, 20 k-points, with a search for the band edges over many further k-points): 28 s on 16 vCPUs (AMD EPYC).", "Together these used 39 vCPU-minutes.", "Of these, the runs added for a study of the band edges with spin–orbit coupling (methods run: r²SCAN, r²SCAN+SOC) used 14 vCPU-minutes.", "A calculation may also rest on runs that weren't added for it."]}}